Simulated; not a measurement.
{"formula": "ZrW3Fe8", "space_group": "P3m1", "property": "magnetic ground state among collinear orders", "method": {"name": "r²SCAN", "program": "dft", "known_error": "On metals of V to Ni other than oxides and halides in our tests, it told rightly whether a magnet has a net moment or is an antiferromagnet in 82 of 96, made strong magnets' net moments 14% too large on average, and gave moments to 13 of 22 that have no magnetic order. Its competing phases and elements may have used any of our builds. Put on one zero, their energies agreed within 0.13 meV per atom in nine of ten, but about one magnetic run in fifty ended in another state."}, "notes": ["The moments are spins alone, and a site's is that within a sphere whose radius is about 0.4 of its atom's shortest bond.", "A label such as W1 counts that element's sites, in the structure's order.", "The values with spin–orbit coupling rest on a further run, with no atom moved and the spins started along c. All the others leave it out.", "The polarisation is averaged over about 0.1 eV.", "Moments that are too large can reverse the polarisation's sign, as they do in iron.", "r²SCAN puts the magnetic metals Cr, Fe and Co too low in energy beside many of their compounds, so one that has been made can seem unstable, most of all where that element is among its competing phases.", "In our tests r²SCAN made most magnetic metals' net moments too large, a few by over half. A weak moment can be several times too large, and even a large one may not be real."], "caution": "Some of these results are doubtful; see the notes after them.", "structure": {"cell": {"a": 4.844, "c": 7.91}, "sites": [["Zr", "1a", 0, 0, 0], ["W", "1a", 0, 0, 0.3907], ["W", "1b", "1/3", "2/3", 0.4971], ["W", "1b", "1/3", "2/3", 0.8621], ["Fe", "1c", "2/3", "1/3", 0.4366], ["Fe", "1c", "2/3", "1/3", 0.9352], ["Fe", "3d", 0.4972, 0.5028, 0.1909], ["Fe", "3d", 0.8354, 0.1646, 0.6843]], "relaxed_in": "r²SCAN", "starting_structure": "a calculated one from the Alexandria database"}, "values": {"magnetic_order": "ferromagnetic", "kind_of_order_is_decided_in_this_method": true, "net_moment_μB_per_formula_unit": 19.78, "magnetisation_T": 1.43, "site_moments_μB": {"Zr": -0.28, "W1": 0.03, "W2": 0.16, "W3": 0.12, "Fe1": 2.68, "Fe2": 2.64, "Fe3": 2.57, "Fe4": 2.61}, "spin_polarisation_at_fermi_level_percent": 39, "with_spin_orbit": {"sizes_of_spin_moments_μB": {"Zr": 0.29, "W": {"from": 0.03, "to": 0.15}, "Fe": {"from": 2.57, "to": 2.68}}, "net_spin_moment_μB_per_formula_unit": 19.71}, "without_it_on_the_same_k_points": {"sizes_of_spin_moments_μB": {"Zr": 0.28, "W": {"from": 0.04, "to": 0.16}, "Fe": {"from": 2.57, "to": 2.69}}, "net_spin_moment_μB_per_formula_unit": 19.85}, "list_of_orders": [{"order": "parallel spins", "energy_meV_per_magnetic_atom": 0}, {"order": "spins opposed in none of the Fe3–Fe3 pairs at 2.38 Å, none of the Fe1–Fe3 pairs at 2.41 Å, none of the Fe1–Fe4 pairs at 2.42 Å and all of the Fe2–Fe4 pairs at 2.44 Å", "energy_meV_per_magnetic_atom": 22}, {"order": "spins opposed in none of the Fe3–Fe3 pairs at 2.38 Å, all of the Fe1–Fe3 pairs at 2.41 Å, none of the Fe1–Fe4 pairs at 2.42 Å and none of the Fe2–Fe4 pairs at 2.44 Å", "energy_meV_per_magnetic_atom": 22}]}, "ground_state": {"method": "r²SCAN", "program": "dft", "energy_above_hull_meV_per_atom": 149}, "notes_on_the_results": {"notes": ["By their coarse meshes of k-points, the list's energies can be several meV off.", "The opposed moments on Zr are too small to count in the order's name, and over 0.5 μB they would make it ferrimagnetic.", "This is the lowest state found from 21 collinear starts. The list's distances and energies, per Fe, are from rougher runs with fewer k-points, on the structure relaxed from parallel spins. With the two compared states relaxed and with the full k-points, the best other state lies 16.9 meV per Fe higher. The list leaves out further states, from +26 up."]}}